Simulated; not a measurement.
{"formula": "Ba2MnPt3Sn4", "space_group": "P-4m2", "property": "Mössbauer parameters", "of": {"nucleus": "119Sn"}, "method": {"name": "r²SCAN", "program": "dft", "known_error": "In our tests its isomer shifts missed 27 measured ones by 0.12 mm/s on average, and its splittings were typically a quarter off, and too large for tin(II)."}, "notes": ["The parameters are for atoms at rest. Velocities are for the γ ray of 23.87 keV. The splitting has the sign of eQVzz, for the excited level's tabulated quadrupole moment Q of −132 mb (Stone, IAEA, INDC(NDS)-0833, 2021). A site's number counts its element's sites in the structure's order.", "The hyperfine field rests on the calculated magnetic order, leaves out its orbital and dipolar parts, and isn't given as a value. At Sb in Pd₂MnSb it was 15% too large (Phys. Rev. C 13, OSTI 7362589).", "The isomer shift is against CaSnO₃ or SnO₂, from the density at the nucleus by a straight line that is fitted to the measured shifts of 27 sites. How well it ranks similar crystals hasn't been tested.", "Spin–orbit coupling is left out, which can move the gradients at and beside Pt and Sn. In our tests it moved some heavy elements' by next to nothing, and Bi's in Bi₂Se₃ by over half.", "The gradients are those of the magnetic state, whose order, uneven filling of the orbitals or slight distortion can give a site a gradient or an asymmetry that the structure's symmetry forbids.", "The remaining notes are on the crystal's structure and ground state.", "r²SCAN can give a metal moments that are too large, or that the real one lacks, and can choose the wrong order."], "caution": "The crystal's structure or ground state is in some doubt; see the notes after the results.", "structure": {"cell": {"a": 4.726, "c": 11.013}, "sites": [["Ba", "2g", 0, 0.5, 0.2487], ["Mn", "1a", 0, 0, 0], ["Pt", "1b", 0.5, 0.5, 0], ["Pt", "2g", 0, 0.5, 0.6215], ["Sn", "1c", 0.5, 0.5, 0.5], ["Sn", "1d", 0, 0, 0.5], ["Sn", "2g", 0, 0.5, 0.8713]], "relaxed_in": "r²SCAN", "starting_structure": "a calculated one from the Alexandria database"}, "values": {"sites": {"Sn1": {"isomer_shift_mm_per_s": 1.82, "quadrupole_splitting_mm_per_s": 0.75, "Vzz_1e21_V_per_m2": -8.99, "asymmetry": 0, "Vzz_axis": "along c", "contact_hyperfine_field_T": null}, "Sn2": {"isomer_shift_mm_per_s": 1.81, "quadrupole_splitting_mm_per_s": 0.91, "Vzz_1e21_V_per_m2": -11.0, "asymmetry": 0, "Vzz_axis": "along c", "contact_hyperfine_field_T": null}, "Sn3": {"isomer_shift_mm_per_s": 1.82, "quadrupole_splitting_mm_per_s": 0.81, "Vzz_1e21_V_per_m2": -9.67, "asymmetry": 0.19, "Vzz_axis": "at right angles to c", "contact_hyperfine_field_T": null}}, "mean_isomer_shift_mm_per_s": 1.82}, "ground_state": {"method": "r²SCAN", "program": "dft", "energy_above_hull_meV_per_atom": 58, "magnetic_order": "ferromagnetic", "kind_of_order_is_decided_in_this_method": false}, "notes_on_the_results": {"notes": ["At Sn1 the calculation gives a contact hyperfine field of −5.0 T, counted as positive along the crystal's net spin moment.", "At Sn2 the calculation gives a contact hyperfine field of −4.2 T, counted as positive along the crystal's net spin moment.", "At Sn3 the calculation gives a contact hyperfine field of −9.6 T, counted as positive along the crystal's net spin moment.", "By Löwdin's projections, Sn1's valence shell holds 1.40 s and 2.64 p electrons, of which the p orbital along the axis of Vzz holds 0.98 electrons, and the two across it 0.83 each on average; Sn2's valence shell holds 1.40 s and 2.63 p electrons, of which the p orbital along the axis of Vzz holds 0.98 electrons, and the two across it 0.82 each on average; Sn3's valence shell holds 1.44 s and 3.04 p electrons, of which the p orbital along the axis of Vzz holds 1.11 electrons, and the two across it 0.97 each on average. These counts move charge from anions to cations, so they compare only between sites with like neighbours, and to about 0.03 electron. In our tests an imbalance of under 0.2 electron followed the gradient poorly. In a few test crystals an s electron was worth about +3.6 mm/s of shift, and a p electron −0.4.", "The remaining notes are on the crystal's structure and ground state.", "The magnetic order is undecided, since the lowest states are too close to rank with confidence."]}, "run_times": {"this_property": ["r²SCAN single point with electric field gradients, 2 runs (10 atoms, spin-polarised): 85 s (768 k-points) and 2.0 min (1,620 k-points) on 16 vCPUs (AMD EPYC).", "r²SCAN single point (10 atoms, 512 k-points, spin-polarised): 87 s on 16 vCPUs (Intel Xeon).", "Together these used 77 vCPU-minutes."]}}